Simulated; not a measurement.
{"formula": "In4GeSb2Po", "space_group": "I-42m", "property": "optical response and colour of a metal", "method": {"name": "r²SCAN+rVV10", "program": "dft", "known_error": "In our tests on 21 metals, its reflectance near 633 nm missed the measured one by 4 percentage points in the median, but by 19 to 28 in copper, TiN and AuAl₂, and in an earlier test by 38 in VN."}, "notes": ["The spectrum is that of independent particles, without local fields or spin–orbit coupling. The free electrons' damping isn't calculated, but taken as 0.1 eV. The transitions between bands are smeared by 0.1 eV, and their lifetimes, which would smooth peaks and dips, are left out.", "A reflectance is a flat surface's at normal incidence, and the colour is that of its mirror reflection in daylight. They and ε are means over polarisations. The film is free-standing and has that mean ε, and the sunlight is AM1.5G. The sphere is far smaller than the wavelength, and a value for a range is a mean over photon energy. The dip is the lowest clear local minimum from 390 to 750 nm, and its place is only rough.", "The remaining notes are on the crystal's structure and ground state.", "Nearly all the compounds of Po from which the hull is built are copies of like elements' compounds, so a missing competing phase is likelier than usual."], "caution": "Some of these results are doubtful; see the notes after them.", "structure": {"cell": {"a": 6.491, "c": 12.977}, "sites": [["In", "8i", 0.2242, 0.2242, 0.1242], ["Ge", "2a", 0, 0, 0], ["Sb", "4d", 0, 0.5, 0.25], ["Po", "2b", 0, 0, 0.5]], "relaxed_in": "r²SCAN+rVV10", "starting_structure": "a guess, made by putting other elements into another crystal's structure, with its cell estimated from like compounds, by learned potentials and a fit to DFT's volumes"}, "values": {"unscreened_plasma_energy_of_free_electrons_eV": null, "polarisation_of_plasmon_and_onset": "none, as they are those of the mean ε", "lowest_plasmon_eV": null, "interband_onset_eV": null, "reflectance_percent": {"450 nm": 38, "550 nm": 40, "633 nm": 42, "650 nm": 43}, "permittivity_at_633_nm": {"ε1": 11, "ε2": 14}, "dip_in_reflectance": {"wavelength_nm": 440, "reflectance_percent": 38}, "interband_ε2": {"0.5 eV": 3.0, "0.75 eV": 3.1, "1 eV": 3.5, "1.25 eV": 4.7, "1.5 eV": 11, "2 eV": 13, "3 eV": 11, "5 eV": 9.5}, "colour_CIELAB": {"L*": 69, "a*": 1, "b*": 2, "C*": 3}, "sunlight_absorbed_by_an_opaque_piece_percent": 59, "daylight_through_a_10_nm_film_percent": 33, "width_of_hyperbolic_range_eV": 0.0, "absorption_of_a_small_sphere_in_water_um2_per_um3": {"400 to 700 nm": 9.9, "700 to 1350 nm": 2.0}, "mean_interband_ε2_from_800_to_2500_nm": 4.7}, "ground_state": {"method": "r²SCAN+rVV10", "program": "dft", "energy_above_hull_meV_per_atom": 12, "magnetic_order": "none"}, "notes_on_the_results": {"notes": ["In this method it is a semimetal, whose few free carriers depend on how the Fermi level is smeared. Their plasma energy comes out about 0.2 eV, which is too rough to count as a value, and the plasmon gets none either.", "Up to 8 eV, the mean ε₂ of the transitions between bands has local peaks of 17 at 1.7 eV and 23 at 3.6 eV. It is already over 1 at 0.3 eV, the lowest energy that is looked at, so no onset is given.", "The absorption of a small sphere of it in water has no strong, clear peak between 0.5 and 5 eV, but rises to 56 μm² per μm³ by 5 eV. The sphere's plasmon needs ε₁ near −3.5 and a small ε₂.", "From 3.69 eV to 3.75 eV, ε₁ is negative for one polarisation and positive for another. But to count as hyperbolic it has to be larger in size than ε₂ in both, and no such range is 0.05 eV wide. Within that stretch it comes nearest at 3.71 eV, where ε is 1.4 + 23i across c and −1.0 + 20i along c.", "The remaining notes are on the crystal's structure and ground state.", "The ground state's bands, in r²SCAN+rVV10, touch or overlap only slightly, and that functional can close a real gap."]}, "run_times": {"this_property": ["r²SCAN+rVV10 single point with independent-particle optics (8 atoms, 245 k-points, 73 empty bands, k·p interpolation between the k-points): 85 min on 4 vCPUs (Intel Xeon)."]}}